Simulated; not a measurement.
{"formula": "Y2Te3", "space_group": "Fddd", "property": "electronic permittivity and Born charges", "method": {"name": "HSE06 perturbation theory, with the ions held, on the structure from r²SCAN+rVV10", "program": "dft", "known_error": "In our tests of HSE06 on 19 crystals without moments, the electronic permittivity was typically 2% from the measured one, and at worst 35% too low."}, "notes": ["Those differ slightly, which adds to the error of any difference between the runs, and can by itself fail a check.", "The structure's stability wasn't tested in HSE06.", "The values leave out spin–orbit coupling.", "The remaining notes are on the crystal's structure and ground state.", "Without spin–orbit coupling, a narrow gap in r²SCAN+rVV10 of a compound of Sb, Te, Hg or Tl can be too wide as well as too narrow.", "With spin–orbit coupling a gap in r²SCAN+rVV10 is usually too narrow, so it needn't be nearer the real one than the gap without."], "caution": "Some of these results are doubtful; see the notes after them.", "structure": {"origin_choice": 2, "cell": {"a": 8.683, "b": 12.256, "c": 26.016}, "sites": [["Y", "16g", 0.125, 0.125, 0.042], ["Y", "16g", 0.125, 0.125, 0.3755], ["Te", "16e", 0.3774, 0.125, 0.125], ["Te", "32h", 0.1242, 0.3757, 0.2081]], "relaxed_in": "r²SCAN+rVV10", "starting_structure": "a calculated one from the Materials Project"}, "values": {"electronic_permittivity": null, "refractive_index": null, "principal_refractive_indices": null, "birefringence": null, "reflectance_below_the_gap": null, "electronic_polarisability_Å3_per_formula_unit": null, "electronic_permittivity_tensor": null, "born_charges_e": null}, "ground_state": {"method": "r²SCAN+rVV10", "program": "dft", "energy_above_hull_meV_per_atom": 0, "magnetic_order": "none"}, "notes_on_the_results": {"notes": ["The numbers that follow are only as calculated, and are too unsure to count as results. The response to a field didn't converge with the k-points of our usual mesh, and no finer one was run.", "Electronic permittivity ε∞, with the ions held: 7.45 along a, 7.44 along b and 7.61 along c, with a mean of 7.50. Well below the gap and above the vibrations, the mean gives a refractive index of 2.738, and the birefringence is 0.031.", "Born charges in e, as means over directions: Y1 +3.58 (principal values +2.55, +3.66 and +4.52), Y2 +4.02 (principal values +3.25, +3.35 and +5.47), Te1 −2.47 (principal values −3.67, −2.20 and −1.55), Te2 −2.56 (principal values −3.79, −2.26 and −1.65).", "Where the gap without exact exchange is narrow or closed, as it is here, HSE06's electronic permittivity can be far off.", "The remaining notes are on the crystal's structure and ground state.", "The ground state's band edges weren't searched for again with spin–orbit coupling, so its gap with that may be too wide."]}, "run_times": {"this_property": ["HSE06 single point (20 atoms, 15 k-points): 51 s on 16 vCPUs (AMD EPYC).", "HSE06 DFPT permittivity and Born charges with their ground state (20 atoms, 15 k-points): 54 min on 32 vCPUs (AMD EPYC).", "r²SCAN DFPT permittivity and Born charges with their ground state (20 atoms, 15 k-points): 5.2 min on 16 vCPUs (AMD EPYC).", "r²SCAN DFPT permittivity and Born charges with their ground state (20 atoms, 32 k-points, 216-point k-mesh for the density and further k-points of its own for the field's response): 3.5 min on 16 vCPUs (AMD EPYC).", "Together these used 32 vCPU-hours."]}}